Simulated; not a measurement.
{"formula": "Li2PdRhF8", "space_group": "Cmmm", "property": "orbital make-up of the electronic states", "method": {"name": "r²SCAN, with Löwdin's projections of the states", "program": "our DFT code", "known_error": "In our tests on 61 crystals, our DFT code and VASP agreed within 0.05 eV on a centre and 1 point on a share nine times in ten, but another choice of orbitals often changes a share by 10 to 60% of itself, and typically moves a centre by 0.1 eV, or by 0.3 for an early metal's d and 0.7 for a metal's p."}, "notes": ["Our DFT code projects the states on free atoms' orbitals, made orthogonal by Löwdin's method, and our own script averages over energy, so counts and shares are approximate.", "A shell's centre is the mean energy of the middle 80% of its filled states, over all its element's atoms, and its marks are the means around their 10% and 90% points. Its count includes its share of the bonds, so a formally empty shell has one too.", "What a shell has below the lowest energy that is counted, as in the 2s bands of N, O and F, is left out, so its count can be short.", "Energies are from the valence-band top, and states are counted down to −12 eV. A shell may have gaps between its marks, so its centre is a mean and needn't be a level. Weight in a distant band can pull a mark far out, and the centre too.", "The shares of the highest filled and the lowest empty state are means over any states that are degenerate with them. Those within 0.3 eV can differ, since a flatter band nearby can outweigh that state.", "The rest of the states lies in shells that aren't named, such as most elements' outer s, or in no orbital, as between the atoms. Most metals' empty p shells aren't projected on, so their neighbours' counts and shares take in part of that weight.", "The remaining notes are on the crystal's structure and ground state.", "r²SCAN can choose the wrong magnetic order, or give one to a crystal that really has none."], "caution": "The crystal's structure or ground state is in some doubt; see the notes after the results.", "values": {"filled_shells": {"Pd 4d": {"electrons_per_atom": 8.0, "centre_eV": -3.46, "lower_mark_eV": -6.7, "upper_mark_eV": -1.3}, "Rh 4d": {"electrons_per_atom": 7.0, "centre_eV": -2.05, "lower_mark_eV": -6.5, "upper_mark_eV": -0.1}, "F 2p": {"electrons_per_atom": 5.6, "centre_eV": -4.45, "lower_mark_eV": -6.5, "upper_mark_eV": -2.4}}, "shares_within_0.3_eV_of_the_valence_band_top_percent": {"Rh 4d": 70, "F 2p": 28, "Pd 4d": 1, "the rest": 1}, "shares_within_0.3_eV_of_the_conduction_band_bottom_percent": {"Pd 4d": 50, "F 2p": 40, "Rh 4d": 6, "the rest": 5}, "shares_of_the_highest_filled_state_percent": {"Rh 4d": 66, "F 2p": 32, "Pd 4d": 2}, "shares_of_the_lowest_empty_state_percent": {"Pd 4d": 56, "F 2p": 38, "the rest": 5}, "other_spins_edge_below_the_valence_band_top_eV": 0.02, "other_spins_edge_above_the_conduction_band_bottom_eV": 0.42, "top_and_bottom_have_opposite_spins": true}, "structure": {"cell": {"a": 6.417, "b": 6.657, "c": 6.343}, "sites": [["Li", "4k", 0, 0, 0.2624], ["Pd", "2b", 0.5, 0, 0], ["Rh", "2c", 0.5, 0, 0.5], ["F", "4g", 0.1983, 0, 0], ["F", "4h", 0.1949, 0, 0.5], ["F", "8n", 0, 0.3069, 0.2628]], "relaxed_in": "r²SCAN", "starting_structure": "a calculated one from the Alexandria database"}, "ground_state": {"method": "r²SCAN", "program": "our DFT code", "energy_above_hull_meV_per_atom": 16, "magnetic_order": "ferromagnetic", "kind_of_order_is_decided_in_this_method": false}, "notes_on_the_results": {"notes": ["The remaining notes are on the crystal's structure and ground state.", "The magnetic order is undecided, since the lowest states are too close to rank with confidence.", "The gap depends on the order: in r²SCAN and on the same k-points, another state, with opposed spins and no net moment, has a gap that is 0.06 eV wider.", "Without a U, the gap in r²SCAN of a compound with moments on an open d shell can be several times too narrow."]}, "run_times": {"this_property": ["Our DFT code, r²SCAN single point with density of states (12 atoms, 245 k-points, 1,296-point k-mesh for the density of states, spin-polarised): 29 s on 16 vCPUs (Intel Xeon)."]}}